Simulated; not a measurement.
{"step": "cyclo[CCCHCHCHCH]* → CHCHCHCHCC*", "face": "tetragonal WSi₂(112)", "about": "Part of a network of reactions for the thermal atomic layer deposition of WSi2 on itself. The slab was cut from the crystal at rev-vdW-DF2's lattice (a = 3.226, c = 7.858 Å), and is 8.4 Å thick, with its lowest 57% of atoms held and Si outermost. In rev-vdW-DF2 it had the lowest surface energy of 19 endings of 9 low-index faces that aren't polar, each in its smallest cell, at chemical potentials midway between those of the film's equilibria with its two neighbouring solids. In rev-vdW-DF2's tests of this slab with Cl, CO and an adatom, a finer k-mesh than the energies' moved an energy of adsorption by up to 0.005 eV (0.3%), a wider cell (where the site was the same) by 0.04 eV (2.4%), and more held layers by 0.09 eV (5.5%), where the percentages are of those energies' mean size. Its outer atoms shift off their symmetric places, in patterns that lie within 0.02 eV a cell of one another. The film is taken to be this form of the crystal, though it may grow in another, or be amorphous.", "method": "Plane-wave PAW DFT in our DFT code. rev-vdW-DF2 made the structures and vibrations, from starts that learned potentials proposed, and r²SCAN+rVV10, optB88-vdW and RPBE are single points on those structures. optB88-vdW is close kin to rev-vdW-DF2, so their agreement shows little, and RPBE has no dispersion, so it binds large fragments too weakly. A star marks what is adsorbed. Each fragment is alone in its cell on a clean face, where a film that grows is crowded and rough. Energies are electronic, with no zero-point energy unless they say so. The slab is W24Si60, with its lowest 48 atoms held, in a cell of 1.24 nm² by 27.5 Å, with a dipole correction. Its k-mesh is 2×2 shifted for structures and 3×3 for energies, which are extrapolated from a Gaussian smearing of 0.2 eV. Each energy had a search for lower electronic states. rev-vdW-DF2's also tested for a magnet, and the other methods have spin only where it found one. Wavenumbers are with the slab held still, so by the reduced mass the stretch of a bond to one of its atoms is too low, by up to about half where that atom is much the lighter. Reactants and products are each at their lowest found, and apart, from runs that aren't among those timed here. Atoms count as bonded within 1.22 times the sum of their covalent radii plus 0.1 Å, and hollows of different stacking aren't told apart.", "search": "The learned potential PET-MAD began 18 scans and 40 guesses with the bonds half made, and refined the lowest, which it also tried at 24 other places. Another learned potential climbed from 32 copies of the lowest tops. DFT tried 4 of the lowest paths, and a lower one may exist. Moves between sites and conformers are taken to be faster than the step. One calculator jumped between all these structures, which is the likely cause of any warning on its trajectory's energy.", "known_errors": ["Against 15 barriers of small molecules on Ru, Rh, Ir and NiAl, derived from measurements (three are those of functionals that match molecular beams, one of them RPBE), the mean absolute error was 0.41 eV (46% of the mean size) in rev-vdW-DF2, 0.50 (55%) in r²SCAN+rVV10, 0.35 (39%) in optB88-vdW and 0.16 (18%) in RPBE. On average rev-vdW-DF2 put the 7 from the gas 0.56 eV (77%) too low, the 5 splittings on the surface 0.29 eV (31%) too low and the 3 recombinations 0.28 eV (22%) too high. In rev-vdW-DF2, 29 differences between them of over 0.2 eV (0.87 on average) were 58% off, and 86% had the right sign. So rev-vdW-DF2 missed our pass mark (0.2 eV and 25%, with differences under 50% off and 85% right in sign). RPBE met it. Trends between faces are barely tested. No measured case had a halogen, a precursor or a large ligand, or was on Mo or a silicide.", "A random 162 steps were searched again on PET-MAD alone, about three times as hard and from another seed. In rev-vdW-DF2 its top was over 0.1 eV lower (about 14% of a typical barrier) in 24, and that much higher in 11. Only 10 of the lower ones were converged saddles that lead to the products, and those were at most 0.5 eV lower.", "As a test of the program alone, VASP made r²SCAN+rVV10 single points on the same structures for 1099 steps of smaller fragments without spin. Its barriers differed from our DFT code's by a mean 0.004 eV (0.6% of their mean size), and by at most 0.03."], "outcome": "The top is a saddle that was converged on DFT's forces, with a negative curvature along its mode. DFT relaxations from its two sides gave the structures before and after it. Those could stop at 0.05 eV/Å, so either may be a shelf and no true minimum.", "top_above_the_reactants_eV": {"rev-vdW-DF2": 1.61, "r²SCAN+rVV10": 1.66, "optB88-vdW": 1.68, "RPBE": 1.94, "range": "0.33 eV, 19% of their mean size (0.07 eV without RPBE)"}, "reaction_energy_eV": {"rev-vdW-DF2": 0.64, "r²SCAN+rVV10": 0.67, "optB88-vdW": 0.6, "RPBE": 1.0, "range": "0.40 eV, 55% of their mean size (0.07 eV without RPBE)", "signs": "agree"}, "rates": {"about": "By transition-state theory, at kT/h over the highest in free energy of the top and the two sides, with no tunnelling, diffusion or count of equivalent paths. Where two fragments meet, a constant is per site, and is to be multiplied by both coverages. The adsorbate's atoms vibrate harmonically on a rigid slab, with imaginary modes and those under 50 cm⁻¹ raised to that, which understates the entropy of what is loosely bound.", "°C": [200, 300, 400], "forward": {"rev-vdW-DF2_zero_point_change_to_the_top_eV": -0.12, "rev-vdW-DF2_prefactor_over_the_top_at_300_°C_per_s": "2.6e+12", "log10_rate_constant_per_s": {"rev-vdW-DF2": [-3.5, -0.7, 1.3], "r²SCAN+rVV10": [-4.1, -1.1, 0.9], "optB88-vdW": [-4.3, -1.3, 0.8], "RPBE": [-7.1, -3.6, -1.2], "range": [3.6, 2.9, 2.5], "range_without_RPBE": [0.8, 0.6, 0.5]}}, "backward": {"rev-vdW-DF2_zero_point_change_to_the_top_eV": -0.06, "rev-vdW-DF2_prefactor_over_the_top_at_300_°C_per_s": "5.5e+12", "log10_rate_constant_per_s": {"rev-vdW-DF2": [3.0, 4.8, 6.0], "r²SCAN+rVV10": [2.9, 4.6, 5.9], "optB88-vdW": [1.8, 3.8, 5.1], "RPBE": [3.3, 5.0, 6.2], "range": [1.5, 1.2, 1.1], "range_without_RPBE": [1.2, 1.0, 0.9]}}}, "in_rev-vdW-DF2": {"apart": {"cyclo[CCCHCHCHCH]*": "C to 1 Si (×2)", "CHCHCHCHCC*": "C to 2 Si and 1 W; C to 1 Si and 1 W; C to 1 Si"}, "along_the_path": {"before": {"eV_against_the_top_on_the_structures_mesh": -1.17, "parting_C2–C3_Å": 1.48, "bonded": "C to 1 Si and 1 W (×2); C to 1 Si"}, "top": {"eV_against_the_top_on_the_structures_mesh": 0.0, "parting_C2–C3_Å": 2.2, "bonded": "C to 1 Si and 1 W; C to 2 Si and 1 W; C to 1 Si"}, "after": {"eV_against_the_top_on_the_structures_mesh": -0.71, "parting_C2–C3_Å": 3.01, "bonded": "C to 1 Si and 1 W; C to 2 Si and 1 W; C to 1 Si"}}, "at_the_top": {"bonds_to_the_slab_Å": {"C1–Si(s)": [1.92], "C1–W(s)": [2.32], "C2–Si(s)": [1.84, 2.17], "C2–W(s)": [2.23], "C3–Si(s)": [1.88]}, "own_bonds_Å": {"C1–C2": 1.45, "C3–C5": 1.38, "C5–C7": 1.41, "C1–C9": 1.44, "C7–C9": 1.38}, "bader_charge_e": -2.53, "bader_charges_e": {"C1": -0.74, "C2": -1.22, "C3": -0.66, "C5": -0.0, "C7": -0.01, "C9": -0.02}, "work_function_eV": {"clean": 4.63, "with_it": 4.24}, "d_band_centre_of_the_bonded_atoms_when_clean_eV": -0.31, "largest_move_of_a_slab_atom_Å": 0.8, "wavenumbers_cm-1": "293i 91 146 210 286 312 383 424 495 516 570 661 681 786 876 887 914 951 1012 1129 1157 1253 1273 1381 1458 1506 3003 3034 3042 3069", "structure_Å": "C1 0.00 0.00 0.98; C2 0.33 1.36 0.59; C3 1.97 1.92 1.95; H4 1.98 3.00 2.16; C5 1.91 1.06 3.03; H6 2.11 1.47 4.03; C7 1.55 -0.31 2.93; H8 1.83 -0.99 3.75; C9 0.74 -0.80 1.94; H10 0.48 -1.86 1.97; W(s) 0.61 0.14 -1.25; Si(s) -1.38 -0.88 -0.02; Si(s) -0.45 2.70 -0.39; Si(s) 2.44 1.62 0.16"}}, "doubts": ["Some of these results are doubtful; see the notes after them."], "notes_on_the_results": {"doubts": ["CHCHCHCHCC* moves an atom of the slab by 0.87 Å, so it doesn't simply lie on the face as that was cut.", "The top moves distant atoms of the slab by up to 0.52 Å, so its energy may include a change of the face itself."]}, "run_times": ["a search for a fragment's poses with the learned potential PET-MAD (94 atoms): 697 s on 16 vCPUs (AMD EPYC).", "a search for a step's saddles with the learned potential PET-MAD (94 atoms): 1,669 s on 16 vCPUs (AMD EPYC).", "rev-vdW-DF2 search for a saddle and its ends in our DFT code, with the learned potential PET-MAD choosing the steps, 2 runs (94 atoms): 621 to 850 s each on 16 vCPUs (AMD EPYC, Intel Xeon).", "rev-vdW-DF2 relaxation of a slab in our DFT code (84 atoms): 26 s on 16 vCPUs (AMD EPYC).", "rev-vdW-DF2 single point on a slab in our DFT code, with a search for lower electronic states, 3 runs (84 to 94 atoms): 15 to 298 s each on 16 vCPUs (AMD EPYC).", "r²SCAN+rVV10 single point on a slab in our DFT code, with a search for lower electronic states, 2 runs (84 to 94 atoms): 90 to 289 s each on 16 vCPUs (AMD EPYC, Intel Xeon).", "optB88-vdW single point on a slab in our DFT code, with a search for lower electronic states, 2 runs (84 to 94 atoms): 30 to 127 s each on 16 vCPUs (AMD EPYC, Intel Xeon).", "RPBE single point on a slab in our DFT code, with a search for lower electronic states, 2 runs (84 to 94 atoms): 39 to 108 s each on 16 vCPUs (Intel Xeon).", "searches for saddles and their ends with a learned potential, and not DFT (94 atoms): 21 s on one shared H100.", "rev-vdW-DF2 force constants of an adsorbate by finite differences in our DFT code, 2 runs (94 atoms): 327 to 1,823 s each on 16 vCPUs (AMD EPYC, Intel Xeon)."]}